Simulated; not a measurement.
{"series": "Binding of C₄H₅NO₄²⁻, to give M(III) with 1 × L-aspartate, at a net charge of +1", "what_changes": "the element M", "about": "These values are gathered from the members' own records, and the series may have further members that aren't given here. A pair of members is compared in the methods that have both. The methods disagree on it if two put it in opposite orders, each by more than any stated margin, and it's otherwise too close to tell if one is within that margin. Signs are counted likewise. A percentage is null where the mean size is within the margin. Agreement between methods doesn't show that they're right.", "quantities": [{"quantity": "log₁₀ K of binding, with 12 outer waters", "methods_and_checks": ["Single points in def2-TZVPD and SMD water, with any CCSD(T) in a local approximation (DLPNO) and near its basis limit, on B3LYP-D4's structures and vibrations of the lowest forms that a learned potential proposed, at 25 °C. Any CCSD(T) has ωB97M-V's outer waters. All methods share their arrangements, which scatter by about 6 kJ/mol a solute, so small differences between members may be chance. Against 553 binding constants that were measured, or follow from measured constants, ωB97M-V's values with 12 outer waters were 2.5 powers of ten off on average (50% of their mean size), with a mean error of +1.8. The other methods' average misses were: PBE0-D3(BJ) 3.3, r²SCAN-D4 2.9, CCSD(T) 2.5 (on 131). Between like-charged cases that differ only in the ion or the ligand, the 2741 changes were off by 67% of their measured mean size, and 92% of the 1754 of a power of ten or more had the right sign. Within one oxidation state, the 2708 changes were off by 67% of their measured mean size, and 92% of the 1736 of a power of ten or more had the right sign. The check of ωB97M-V, whose marks were 2 powers of ten, 50% and 85%, was missed."], "members": [{"member": "Al", "note": "[Al(H₂O)₆]³⁺ + C₄H₅NO₄²⁻ ⇌ [Al(C₄H₅NO₄)(H₂O)₃]⁺ + 3 H₂O.", "ωB97M-V": 12.2, "PBE0-D3(BJ)": 14.5, "r²SCAN-D4": 12.4, "CCSD(T)": 13.8}, {"member": "Fe", "note": "[Fe(H₂O)₆]³⁺ + C₄H₅NO₄²⁻ ⇌ [Fe(C₄H₅NO₄)(H₂O)₃]⁺ + 3 H₂O.", "ωB97M-V": 14.6, "PBE0-D3(BJ)": 17.3, "r²SCAN-D4": 15.8}, {"member": "Ga", "note": "[Ga(H₂O)₆]³⁺ + C₄H₅NO₄²⁻ ⇌ [Ga(C₄H₅NO₄)(H₂O)₃]⁺ + 3 H₂O.", "ωB97M-V": 14.9, "PBE0-D3(BJ)": 17.1, "r²SCAN-D4": 15.0, "CCSD(T)": 18.3}, {"member": "Ru", "note": "[Ru(H₂O)₆]³⁺ + C₄H₅NO₄²⁻ ⇌ [Ru(C₄H₅NO₄)(H₂O)₃]⁺ + 3 H₂O.", "ωB97M-V": 20.6, "PBE0-D3(BJ)": 23.5, "r²SCAN-D4": 22.5}, {"member": "In", "note": "[In(H₂O)₆]³⁺ + C₄H₅NO₄²⁻ ⇌ [In(C₄H₅NO₄)(H₂O)₃]⁺ + 3 H₂O.", "ωB97M-V": 12.6, "PBE0-D3(BJ)": 15.0, "r²SCAN-D4": 13.1, "CCSD(T)": 15.5}, {"member": "Ce", "note": "[Ce(H₂O)₈]³⁺ + C₄H₅NO₄²⁻ ⇌ [Ce(C₄H₅NO₄)(H₂O)₆]⁺ + 2 H₂O.", "ωB97M-V": 9.1, "PBE0-D3(BJ)": 9.6, "r²SCAN-D4": 9.7}], "agreement": {"margin": 0.5, "all methods": {"on_each_member's_sign": {"agree": 6, "disagree": 0}, "on_each_pair's_order": {"agree": 13, "disagree": 0, "too_close_to_tell": 2}}, "PBE0-D3(BJ) against ωB97M-V": {"on_each_member's_sign": {"agree": 6, "disagree": 0}, "on_each_pair's_order": {"agree": 13, "disagree": 0, "too_close_to_tell": 2}, "mean_difference": 2.17, "mean_absolute_difference_as_percent_of_the_mean_size": 15.5, "mean_absolute_difference_in_changes_between_members_as_percent_of_their_mean_size": 20.1}, "r²SCAN-D4 against ωB97M-V": {"on_each_member's_sign": {"agree": 6, "disagree": 0}, "on_each_pair's_order": {"agree": 13, "disagree": 0, "too_close_to_tell": 2}, "mean_difference": 0.75, "mean_absolute_difference_as_percent_of_the_mean_size": 5.4, "mean_absolute_difference_in_changes_between_members_as_percent_of_their_mean_size": 17.9}, "CCSD(T) against ωB97M-V": {"on_each_member's_sign": {"agree": 3, "disagree": 0}, "on_each_pair's_order": {"agree": 2, "disagree": 0, "too_close_to_tell": 1}, "mean_difference": 2.63, "mean_absolute_difference_as_percent_of_the_mean_size": 19.9, "mean_absolute_difference_in_changes_between_members_as_percent_of_their_mean_size": 66.7}}}, {"quantity": "log₁₀ K of binding, with no outer waters", "methods_and_checks": ["Single points in def2-TZVPD and SMD water, with any CCSD(T) in a local approximation (DLPNO) and near its basis limit, on B3LYP-D4's structures and vibrations of the lowest forms that a learned potential proposed, at 25 °C. Each species' form was chosen by ωB97M-V, allowing for outer waters, and so needn't be its lowest without them, or in another method. Against 553 binding constants that were measured, or follow from measured constants, ωB97M-V's values with no outer waters were 9.3 powers of ten off on average (185% of their mean size), with a mean error of +9.3. The other methods' average misses were: PBE0-D3(BJ) 10.0, r²SCAN-D4 10.1, LC-ωPBE-D3(BJ) 10.4, CCSD(T) 9.1 (on 188). Between like-charged cases that differ only in the ion or the ligand, the 2741 changes were off by 121% of their measured mean size, and 93% of the 1754 of a power of ten or more had the right sign. Within one oxidation state, the 2708 changes were off by 120% of their measured mean size, and 93% of the 1736 of a power of ten or more had the right sign. The check of ωB97M-V, whose marks were 2 powers of ten, 50% and 85%, was missed."], "members": [{"member": "Al", "note": "[Al(H₂O)₆]³⁺ + C₄H₅NO₄²⁻ ⇌ [Al(C₄H₅NO₄)(H₂O)₃]⁺ + 3 H₂O.", "ωB97M-V": 31.4, "PBE0-D3(BJ)": 32.5, "r²SCAN-D4": 30.7, "LC-ωPBE-D3(BJ)": 33.6, "CCSD(T)": 33.0}, {"member": "Fe", "note": "[Fe(H₂O)₆]³⁺ + C₄H₅NO₄²⁻ ⇌ [Fe(C₄H₅NO₄)(H₂O)₃]⁺ + 3 H₂O.", "ωB97M-V": 34.9, "PBE0-D3(BJ)": 36.8, "r²SCAN-D4": 36.9, "LC-ωPBE-D3(BJ)": 37.6}, {"member": "Ga", "note": "[Ga(H₂O)₆]³⁺ + C₄H₅NO₄²⁻ ⇌ [Ga(C₄H₅NO₄)(H₂O)₃]⁺ + 3 H₂O.", "ωB97M-V": 33.8, "PBE0-D3(BJ)": 34.8, "r²SCAN-D4": 33.7, "LC-ωPBE-D3(BJ)": 35.8, "CCSD(T)": 37.2}, {"member": "Ru", "note": "[Ru(H₂O)₆]³⁺ + C₄H₅NO₄²⁻ ⇌ [Ru(C₄H₅NO₄)(H₂O)₃]⁺ + 3 H₂O.", "ωB97M-V": 42.6, "PBE0-D3(BJ)": 45.0, "r²SCAN-D4": 45.1, "LC-ωPBE-D3(BJ)": 44.4}, {"member": "In", "note": "[In(H₂O)₆]³⁺ + C₄H₅NO₄²⁻ ⇌ [In(C₄H₅NO₄)(H₂O)₃]⁺ + 3 H₂O.", "ωB97M-V": 28.3, "PBE0-D3(BJ)": 29.3, "r²SCAN-D4": 28.4, "LC-ωPBE-D3(BJ)": 30.0, "CCSD(T)": 31.2}, {"member": "Ce", "note": "[Ce(H₂O)₈]³⁺ + C₄H₅NO₄²⁻ ⇌ [Ce(C₄H₅NO₄)(H₂O)₆]⁺ + 2 H₂O.", "ωB97M-V": 17.1, "PBE0-D3(BJ)": 17.1, "r²SCAN-D4": 17.3, "LC-ωPBE-D3(BJ)": 17.4}], "agreement": {"margin": 0.5, "all methods": {"on_each_member's_sign": {"agree": 6, "disagree": 0}, "on_each_pair's_order": {"agree": 15, "disagree": 0}}, "PBE0-D3(BJ) against ωB97M-V": {"on_each_member's_sign": {"agree": 6, "disagree": 0}, "on_each_pair's_order": {"agree": 15, "disagree": 0}, "mean_difference": 1.23, "mean_absolute_difference_as_percent_of_the_mean_size": 3.9, "mean_absolute_difference_in_changes_between_members_as_percent_of_their_mean_size": 9.9}, "r²SCAN-D4 against ωB97M-V": {"on_each_member's_sign": {"agree": 6, "disagree": 0}, "on_each_pair's_order": {"agree": 15, "disagree": 0}, "mean_difference": 0.667, "mean_absolute_difference_as_percent_of_the_mean_size": 3.0, "mean_absolute_difference_in_changes_between_members_as_percent_of_their_mean_size": 15.0}, "LC-ωPBE-D3(BJ) against ωB97M-V": {"on_each_member's_sign": {"agree": 6, "disagree": 0}, "on_each_pair's_order": {"agree": 15, "disagree": 0}, "mean_difference": 1.78, "mean_absolute_difference_as_percent_of_the_mean_size": 5.7, "mean_absolute_difference_in_changes_between_members_as_percent_of_their_mean_size": 9.2}, "CCSD(T) against ωB97M-V": {"on_each_member's_sign": {"agree": 3, "disagree": 0}, "on_each_pair's_order": {"agree": 3, "disagree": 0}, "mean_difference": 2.63, "mean_absolute_difference_as_percent_of_the_mean_size": 8.4, "mean_absolute_difference_in_changes_between_members_as_percent_of_their_mean_size": 32.7}}}, {"quantity": "the product's shortest bond from the centre to that ligand, in Å", "methods_and_checks": ["B3LYP-D4 in C-PCM water, with no outer waters. Each species' form was chosen by ωB97M-V, allowing for outer waters, and so needn't be its lowest without them, or in another method."], "members": [{"member": "Al", "note": "In [Al(C₄H₅NO₄)(H₂O)₃]⁺.", "B3LYP-D4": 1.847}, {"member": "Fe", "note": "In [Fe(C₄H₅NO₄)(H₂O)₃]⁺.", "B3LYP-D4": 1.928}, {"member": "Ga", "note": "In [Ga(C₄H₅NO₄)(H₂O)₃]⁺.", "B3LYP-D4": 1.945}, {"member": "Ru", "note": "In [Ru(C₄H₅NO₄)(H₂O)₃]⁺.", "B3LYP-D4": 1.983}, {"member": "In", "note": "In [In(C₄H₅NO₄)(H₂O)₃]⁺.", "B3LYP-D4": 2.149}, {"member": "Ce", "note": "In [Ce(C₄H₅NO₄)(H₂O)₆]⁺.", "B3LYP-D4": 2.419}]}]}